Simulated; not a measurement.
{"formula": "TiCrGe", "space_group": "I4/mmm", "property": "plasma frequency and Fermi velocity", "method": {"name": "r²SCAN", "program": "Our DFT code and BoltzTraP2 26.3.1", "known_error": "In our tests on 28 metals, its plasma frequencies missed the measured ones by 13% in the median and were mostly too high, most of all in the magnets Fe and FeSn, at 1.7 and 2.6 times the measured."}, "notes": ["BoltzTraP2 interpolated the bands from 373 irreducible k-points. The sums over the Fermi surface are at 300 K, without spin–orbit coupling. The plasma frequency is Drude's, unscreened. All electrons are taken to have one mean free path λ, which isn't calculated. Correlations that make electrons heavier are left out.", "These are the figures of the magnetic order that is given, and can change much with that order.", "The remaining notes are on the crystal's structure and ground state.", "r²SCAN puts the magnetic metals Cr, Fe and Co too low in energy beside many of their compounds, so one that has been made can seem unstable, most of all where that element is among its competing phases.", "r²SCAN can give a metal moments that are too large, or that the real one lacks, and can choose the wrong order.", "r²SCAN's large moments on Cr made several metals' volumes over 5% too large in our tests."], "structure": {"cell": {"a": 3.632, "c": 13.859}, "sites": [["Ti", "4e", 0, 0, 0.1776], ["Cr", "4c", 0, 0.5, 0], ["Ge", "4e", 0, 0, 0.3653]], "relaxed_in": "r²SCAN", "starting_structure": "a calculated one from the Alexandria database"}, "values": {"plasma_frequency_eV": 3.13, "rms_fermi_velocity_1e5_m_per_s": 3.32, "resistivity_times_mean_free_path_1e-16_ohm_m2": 17.5, "lowest_plasma_frequency_eV": 2.53, "highest_plasma_frequency_eV": 3.39, "resistivity_times_mean_free_path_along_best_axis_1e-16_ohm_m2": 15.0, "resistivity_times_mean_free_path_along_worst_axis_1e-16_ohm_m2": 26.7}, "ground_state": {"method": "r²SCAN", "program": "our DFT code", "energy_above_hull_meV_per_atom": 2, "magnetic_order": "antiferromagnetic"}, "repeats": [{"of": "a sum over the Fermi surface", "report": ["Fermi surface at 300 K, on the structure that our DFT code relaxed, by BoltzTraP2 on VASP's bands in r²SCAN without spin–orbit coupling.", "The plasma frequency is 3.53 eV in the ab plane and 2.50 along c, with a root mean square of 3.22. The root-mean-square velocity is 3.43 × 10⁵ m/s. On its own k-mesh and at 300 K, this sum has 0.52 states per eV and atom at the Fermi level.", "With one mean free path for all electrons, the resistivity times that path is 14.5 × 10⁻¹⁶ Ω m² in the ab plane and 26.7 along c, with a harmonic mean of 17.1.", "Each run chooses its own uniform k-mesh, which here has 52,488 points, so part of any difference from another run may be the mesh's."], "run_times": {"this_calculation": ["BoltzTraP2, band interpolation and Boltzmann transport, 4 runs (6 atoms, 14 bands): from 6 s (147 irreducible k-points) to 37 s (2,568 irreducible k-points) on 4 vCPUs, summing to 60 s.", "BoltzTraP2, band interpolation and Boltzmann transport (6 atoms, 14 bands, 7,201 irreducible k-points): 2.9 min on 32 vCPUs (AMD EPYC)."]}}], "notes_on_the_results": {"notes": ["The plasma frequency is 3.39 eV in the ab plane and 2.53 along c, with a root mean square of 3.13. On their own k-mesh, these sums have 0.52 states per eV and atom at the Fermi level.", "The resistivity times λ is 15.0 × 10⁻¹⁶ Ω m² in the ab plane and 26.7 along c, with a harmonic mean of 17.5."]}, "run_times": {"this_property": ["Our DFT code, r²SCAN single point with band energies, 3 runs (6 atoms, 1,125 k-points, spin-polarised): from 11 s (bands at 147 k-points) to 25 s (bands at 320 k-points) on 16 vCPUs (Intel Xeon), summing to 51 s.", "BoltzTraP2, band interpolation and Boltzmann transport, 2 runs (6 atoms, 14 bands): 4 s (147 irreducible k-points) and 5 s (373 irreducible k-points) on 4 vCPUs (Intel Xeon).", "Together these used 14 vCPU-minutes."]}}